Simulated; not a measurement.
{"formula": "Ba2Pd8As", "space_group": "Amm2", "property": "Bader charges", "method": {"name": "r²SCAN, with Bader's analysis of the density", "program": "our DFT code", "known_error": "In our tests on over 100 crystals, our DFT code's and VASP's mean charges of an element differed by 0.01 e in the median, and by about 0.3 e at most, in perchlorates, where our DFT code's match a calculation with all the electrons."}, "notes": ["Sites are numbered by element in the order of the structure's list, and are given only where an element's atoms differ by 0.05 e or more.", "A Bader charge is not an oxidation state: in a salt it's usually smaller, and in an alloy it also counts how the atoms share the space.", "Our own script averages the atoms' charges, and gives any maximum of the density on a bond between two like atoms of a non-metal or metalloid to those atoms.", "Electrons between the atoms, as in an electride, count as an atom's unless the density has a maximum there."], "structure": {"cell": {"a": 4.392, "b": 18.387, "c": 5.429}, "sites": [["Ba", "4d", 0, 0.1209, 0], ["Pd", "2a", 0, 0, 0.4927], ["Pd", "2b", 0.5, 0, 0.1532], ["Pd", "4d", 0, 0.2081, 0.5022], ["Pd", "4e", 0.5, 0.1162, 0.4936], ["Pd", "4e", 0.5, 0.2507, 0.253], ["As", "2b", 0.5, 0, 0.6995]], "relaxed_in": "r²SCAN", "starting_structure": "a calculated one, made by putting other elements into a structure from the Materials Project or the Crystallography Open Database and relaxing it with the learned potential PET-OMat"}, "values": {"mean_charges_e": {"Ba": 1.3, "Pd": -0.31, "As": -0.1}, "charges_of_unlike_sites_e": {"Pd1": -0.26, "Pd2": -0.42, "Pd3": -0.29, "Pd4": -0.31, "Pd5": -0.31}, "mean_basin_volumes_Å3": {"Ba": 23.7, "Pd": 19.2, "As": 17.9}}, "ground_state": {"method": "r²SCAN", "program": "our DFT code", "energy_above_hull_meV_per_atom": 0, "magnetic_order": "none"}, "run_times": {"this_property": ["Our DFT code, r²SCAN single point with Bader charges (11 atoms, 432 k-points): 84 s on 4 vCPUs (AMD EPYC)."]}}